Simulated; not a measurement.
{"formula": "MnSb2S4", "space_group": "Pnma", "property": "band gap and magnetic moments under pressure", "method": {"name": "r²SCAN, from cells of slightly less and more volume with the shape and atoms relaxed, at 0 K", "program": "dft", "known_error": "In our tests of r²SCAN on nine mostly stiff crystals without moments, the gap's dE/d ln V was on average 1.0 eV from the measured one and its dE/dP 7 meV per GPa, though a soft crystal's error per GPa can be many times that, and those tests say nothing of a magnet's slopes."}, "notes": ["The slopes leave out spin–orbit coupling, which can change them.", "The remaining notes are on the crystal's structure and ground state.", "A real form can lie above another if it is made at high pressure or temperature. DFT can also misrank two forms, as r²SCAN puts rutile above anatase, and hcp Co above bcc.", "A non-collinear magnetic order, of which none was calculated, may be lower.", "r²SCAN can choose the wrong magnetic order, or give one to a crystal that really has none."], "caution": "Some of these results are doubtful; see the notes after them.", "values": {"gap_slope_with_pressure_meV_per_GPa": -30.4, "gap_slope_with_log_volume_eV": 0.81, "least_direct_gap_slope_with_log_volume_eV": 0.6, "log_moment_slope_with_log_volume": 0.07, "hydrostatic_bulk_modulus_GPa": 26.7}, "structure": {"cell": {"a": 11.601, "b": 3.811, "c": 14.648}, "sites": [["Mn", "4c", 0.1838, 0.25, 0.1644], ["Sb", "4c", 0.0412, 0.25, 0.6183], ["Sb", "4c", 0.3583, 0.25, 0.4433], ["S", "4c", 0.0744, 0.25, 0.3149], ["S", "4c", 0.1964, 0.25, 0.7284], ["S", "4c", 0.2735, 0.25, 0.007], ["S", "4c", 0.4547, 0.25, 0.5948]], "relaxed_in": "r²SCAN", "starting_structure": "a measured one from the Crystallography Open Database"}, "ground_state": {"method": "r²SCAN", "program": "dft", "energy_above_hull_meV_per_atom": 12, "band_gap_eV": 1.03, "band_gap_with_spin_orbit_eV": 1.0, "magnetic_order": "antiferromagnetic"}, "notes_on_the_results": {"notes": ["With 2% less and more volume (steps of 0.02 in ln V), and the shape and atoms relaxed, in the same magnetic order, the pressure changes by +0.58 and −0.48 GPa, which is a bulk modulus of 26.7 GPa. Each 1% of volume changes a by 0.37%, b by 0.04% and c by 0.59%.", "The r²SCAN gap changes by −16 meV when squeezed and by +16 meV when stretched, so dE/d ln V is 0.81 eV and dE/dP is −30.4 meV per GPa.", "The least direct gap changes by −13 meV when squeezed and by +11 meV when stretched, so its dE/d ln V is 0.60 eV and its dE/dP is −22.6 meV per GPa.", "The integral of the spin density's size, which is 0.69 μB per atom, changes by −0.15% when squeezed and by +0.13% when stretched, so d ln m/d ln V is 0.07.", "A slope of under 1 eV in the volume is within the method's error, so even its sign is unsure.", "The remaining notes are on the crystal's structure and ground state.", "Another structure of this formula, one from the Materials Project in space group C2/m, lies 9 meV per atom below the crystal.", "Without a U, the gap in r²SCAN of a compound with moments on an open d shell can be several times too narrow."]}, "run_times": {"this_property": ["r²SCAN relaxation in a fixed cell, 9 runs (56 atoms, 30 k-points, spin-polarised): from 1.8 min (5 steps) to 3.4 min (7 steps) on 16 vCPUs (AMD EPYC), summing to 23 min.", "r²SCAN single point with band energies, 3 runs (56 atoms, 30 k-points, bands at 24 k-points, spin-polarised): 64 to 88 s each on 16 vCPUs (AMD EPYC), summing to 4.0 min.", "Together these used 7.1 vCPU-hours."]}}